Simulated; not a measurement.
{"formula": "ScTiAs", "space_group": "I4/mmm", "property": "Bader charges", "method": {"name": "r²SCAN, with Bader's analysis of the density", "program": "our DFT code", "known_error": "In our tests on over 100 crystals, our DFT code's and VASP's mean charges of an element differed by 0.01 e in the median, and by about 0.3 e at most, in perchlorates, where our DFT code's match a calculation with all the electrons."}, "notes": ["A Bader charge is not an oxidation state: in a salt it's usually smaller, and in an alloy it also counts how the atoms share the space.", "Our own script averages the atoms' charges, and gives any maximum of the density on a bond between two like atoms of a non-metal or metalloid to those atoms.", "Electrons between the atoms, as in an electride, count as an atom's unless the density has a maximum there.", "The remaining notes are on the crystal's structure and ground state.", "r²SCAN can give a metal moments that are too large, or that the real one lacks, and can choose the wrong order."], "caution": "The crystal's structure or ground state is in some doubt; see the notes after the results.", "structure": {"cell": {"a": 3.818, "c": 14.729}, "sites": [["Sc", "4e", 0, 0, 0.1768], ["Ti", "4c", 0, 0.5, 0], ["As", "4e", 0, 0, 0.367]], "relaxed_in": "r²SCAN", "starting_structure": "a calculated one from the Open Quantum Materials Database"}, "values": {"mean_charges_e": {"Sc": 1.45, "Ti": 0.63, "As": -2.08}, "mean_basin_volumes_Å3": {"Sc": 12.0, "Ti": 13.9, "As": 27.8}}, "ground_state": {"method": "r²SCAN", "program": "our DFT code", "energy_above_hull_meV_per_atom": 11, "magnetic_order": "antiferromagnetic"}, "notes_on_the_results": {"notes": ["The remaining notes are on the crystal's structure and ground state.", "The crystal lies 11 meV per atom above another structure of this formula, one from Alexandria in space group P4/nmm.", "In its magnetic order, a distortion shifts atoms by up to 0.03 Å, which is averaged out in the structure that is given."]}, "run_times": {"this_property": ["Our DFT code, r²SCAN single point with Bader charges (24 atoms, 200 k-points, spin-polarised): 91 s on 16 vCPUs (AMD EPYC)."]}}